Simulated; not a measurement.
{"step": "CH3C(CH)C(CH2)CH3* + O* → CH3C(C)C(CH2)CH3* + OH*", "face": "Ru(0001)", "about": "Part of a network of reactions for the thermal atomic layer deposition of Ru on itself. The slab was cut from the crystal at rev-vdW-DF2's lattice (a = 2.711, c = 4.276 Å), and is 6.4 Å thick, with its lowest 50% of atoms held. In rev-vdW-DF2's tests of this slab with Cl, CO and an adatom, a finer k-mesh than the energies' moved an energy of adsorption by up to 0.01 eV (0.5%), a wider cell (where the site was the same) by 0.01 eV (0.6%), and more held layers by 0.07 eV (3.3%), where the percentages are of those energies' mean size.", "method": "Plane-wave PAW DFT in our DFT code. rev-vdW-DF2 made the structures and vibrations, from starts that learned potentials proposed, and r²SCAN+rVV10, optB88-vdW and RPBE are single points on those structures. optB88-vdW is close kin to rev-vdW-DF2, so their agreement shows little, and RPBE has no dispersion, so it binds large fragments too weakly. A star marks what is adsorbed. Each fragment is alone in its cell on a clean face, where a film that grows is crowded and rough. Energies are electronic, with no zero-point energy unless they say so. The slab is Ru64, with its lowest 32 atoms held, in a cell of 1.02 nm² by 25 Å, with a dipole correction. Its k-mesh is 2×2 shifted for structures and 3×3 shifted for energies, which are extrapolated from a Gaussian smearing of 0.2 eV. Each energy had a search for lower electronic states. rev-vdW-DF2's also tested for a magnet, and the other methods have spin only where it found one. Wavenumbers are with the slab held still, so by the reduced mass the stretch of a bond to one of its atoms is too low, by up to about half where that atom is much the lighter. Reactants and products are each at their lowest found, and apart, from runs that aren't among those timed here. Atoms count as bonded within 1.22 times the sum of their covalent radii plus 0.1 Å, and hollows of different stacking aren't told apart.", "search": "The learned potential PET-MAD began 18 scans and 40 guesses with the bonds half made, and refined the lowest, which it also tried at 24 other places. Another learned potential climbed from 32 copies of the lowest tops. DFT tried 2 of the lowest paths, and a lower one may exist. Moves between sites and conformers are taken to be faster than the step. One calculator jumped between all these structures, which is the likely cause of any warning on its trajectory's energy.", "known_errors": ["Against 15 barriers of small molecules on Ru, Rh, Ir and NiAl, derived from measurements (three are those of functionals that match molecular beams, one of them RPBE), the mean absolute error was 0.41 eV (46% of the mean size) in rev-vdW-DF2, 0.50 (55%) in r²SCAN+rVV10, 0.35 (39%) in optB88-vdW and 0.16 (18%) in RPBE. On average rev-vdW-DF2 put the 7 from the gas 0.56 eV (77%) too low, the 5 splittings on the surface 0.29 eV (31%) too low and the 3 recombinations 0.28 eV (22%) too high. In rev-vdW-DF2, 29 differences between them of over 0.2 eV (0.87 on average) were 58% off, and 86% had the right sign. So rev-vdW-DF2 missed our pass mark (0.2 eV and 25%, with differences under 50% off and 85% right in sign). RPBE met it. Trends between faces are barely tested. No measured case had a halogen, a precursor or a large ligand, or was on Mo or a silicide.", "A random 162 steps were searched again on PET-MAD alone, about three times as hard and from another seed. In rev-vdW-DF2 its top was over 0.1 eV lower (about 14% of a typical barrier) in 24, and that much higher in 11. Only 10 of the lower ones were converged saddles that lead to the products, and those were at most 0.5 eV lower.", "As a test of the program alone, VASP made r²SCAN+rVV10 single points on the same structures for 1099 steps of smaller fragments without spin. Its barriers differed from our DFT code's by a mean 0.004 eV (0.6% of their mean size), and by at most 0.03."], "outcome": "The top is a saddle that was converged on DFT's forces, with a negative curvature along its mode. DFT relaxations from its two sides gave the structures before and after it. Those could stop at 0.05 eV/Å, so either may be a shelf and no true minimum.", "top_above_the_reactants_eV": {"rev-vdW-DF2": 1.45, "r²SCAN+rVV10": 1.57, "optB88-vdW": 1.48, "RPBE": 1.42, "range": "0.15 eV, 10% of their mean size (0.12 eV without RPBE)"}, "reaction_energy_eV": {"rev-vdW-DF2": 0.4, "r²SCAN+rVV10": 0.44, "optB88-vdW": 0.39, "RPBE": 0.34, "range": "0.10 eV, 25% of their mean size (0.05 eV without RPBE)", "signs": "agree"}, "rates": {"about": "By transition-state theory, at kT/h over the highest in free energy of the top and the two sides, with no tunnelling, diffusion or count of equivalent paths. Where two fragments meet, a constant is per site, and is to be multiplied by both coverages. The adsorbate's atoms vibrate harmonically on a rigid slab, with imaginary modes and those under 50 cm⁻¹ raised to that, which understates the entropy of what is loosely bound.", "°C": [200, 300, 400], "forward": {"rev-vdW-DF2_zero_point_change_to_the_top_eV": -0.13, "rev-vdW-DF2_prefactor_over_the_top_at_300_°C_per_s": "1.4e+13", "log10_rate_constant_per_s": {"rev-vdW-DF2": [-1.0, 1.5, 3.3], "r²SCAN+rVV10": [-2.2, 0.5, 2.5], "optB88-vdW": [-1.4, 1.2, 3.1], "RPBE": [-0.7, 1.8, 3.5], "range": [1.5, 1.3, 1.0], "range_without_RPBE": [1.2, 1.0, 0.8]}}, "backward": {"rev-vdW-DF2_zero_point_change_to_the_top_eV": -0.14, "rev-vdW-DF2_prefactor_over_the_top_at_300_°C_per_s": "4.3e+12", "log10_rate_constant_per_s": {"rev-vdW-DF2": [3.0, 4.7, 5.9], "r²SCAN+rVV10": [2.1, 3.9, 5.2], "optB88-vdW": [2.5, 4.2, 5.5], "RPBE": [2.5, 4.3, 5.6], "range": [0.9, 0.8, 0.7], "range_without_RPBE": [0.9, 0.8, 0.7]}}}, "in_rev-vdW-DF2": {"apart": {"CH3C(CH)C(CH2)CH3*": "C to 3 Ru; H to 1 Ru (×2); C to 1 Ru (×2); C to 2 Ru", "O*": "O to 3 Ru", "CH3C(C)C(CH2)CH3*": "C to 3 Ru; C to 1 Ru (×2); C to 2 Ru; H to 1 Ru", "OH*": "O to 3 Ru"}, "along_the_path": {"before": {"eV_against_the_top_on_the_structures_mesh": -1.19, "parting_C1–H2_Å": 1.11, "forming_H2–O16_Å": 2.35, "bonded": "C to 3 Ru (×2); C to 1 Ru (×2); H to 1 Ru; O to 3 Ru"}, "top": {"eV_against_the_top_on_the_structures_mesh": 0.0, "parting_C1–H2_Å": 1.51, "forming_H2–O16_Å": 1.29, "bonded": "C to 3 Ru; H to 1 Ru (×2); C to 1 Ru (×2); C to 2 Ru; O to 3 Ru"}, "after": {"eV_against_the_top_on_the_structures_mesh": -0.94, "parting_C1–H2_Å": 3.27, "forming_H2–O16_Å": 0.98, "bonded": "C to 3 Ru; C to 1 Ru (×2); C to 2 Ru; H to 1 Ru; O to 2 Ru"}}, "at_the_top": {"bonds_to_the_slab_Å": {"C1–Ru(s)": [2.02, 2.12, 2.13], "H2–Ru(s)": [1.92], "C3–Ru(s)": [2.19], "C8–Ru(s)": [2.2], "C9–Ru(s)": [2.2, 2.39], "H11–Ru(s)": [1.98], "O16–Ru(s)": [2.06, 2.15, 2.16]}, "own_bonds_Å": {"C1–C3": 1.44, "C3–C4": 1.51, "C3–C8": 1.51, "C8–C9": 1.45, "C9–H11": 1.15, "C8–C12": 1.51}, "bader_charge_e": -1.33, "bader_charges_e": {"C1": -0.58, "C3": -0.07, "C4": 0.03, "C8": -0.07, "C9": -0.24, "C12": 0.03, "O16": -0.93}, "work_function_eV": {"clean": 5.3, "with_it": 4.48}, "d_band_centre_of_the_bonded_atoms_when_clean_eV": -1.46, "largest_move_of_a_slab_atom_Å": 0.15, "wavenumbers_cm-1": "1605i 116 129 142 194 213 223 240 260 284 307 326 372 410 434 447 535 569 590 721 733 795 893 943 963 996 999 1063 1080 1180 1240 1258 1341 1347 1354 1397 1415 1421 1425 1427 2468 2897 2909 2974 2980 2985 3008 3013", "structure_Å": "C1 0.00 0.00 1.37; H2 0.84 -1.19 1.78; C3 -0.30 1.19 2.12; C4 0.60 1.71 3.22; H5 0.53 2.81 3.31; H6 0.31 1.27 4.19; H7 1.65 1.45 3.02; C8 -1.77 1.54 2.20; C9 -2.16 2.91 1.93; H10 -3.03 3.31 2.46; H11 -1.30 3.66 1.98; C12 -2.60 0.72 3.17; H13 -3.67 0.96 3.08; H14 -2.46 -0.35 3.00; H15 -2.28 0.95 4.20; O16 1.38 -2.31 1.45; Ru(s) -1.31 -0.76 0.04; Ru(s) 1.54 -0.67 0.07; Ru(s) 0.17 1.64 0.02; Ru(s) -2.53 1.67 0.14; Ru(s) -1.21 4.00 0.03; Ru(s) 0.10 -3.12 0.05; Ru(s) 2.85 -3.04 0.05"}}, "run_times": ["a search for a fragment's poses with the learned potential PET-MAD (79 atoms): 280 s on 16 vCPUs (AMD EPYC).", "a search for a step's saddles with the learned potential PET-MAD (80 atoms): 1,454 s on 16 vCPUs (AMD EPYC).", "rev-vdW-DF2 search for a saddle and its ends in our DFT code, with the learned potential PET-MAD choosing the steps (80 atoms): 452 s on 16 vCPUs (AMD EPYC).", "rev-vdW-DF2 relaxation of a slab in our DFT code (64 atoms): 29 s on 16 vCPUs (AMD EPYC).", "rev-vdW-DF2 single point on a slab in our DFT code, with a search for lower electronic states, 3 runs (64 to 80 atoms): 18 to 319 s each on 16 vCPUs (AMD EPYC).", "r²SCAN+rVV10 single point on a slab in our DFT code, with a search for lower electronic states, 2 runs (64 to 80 atoms): 115 to 137 s each on 16 vCPUs (AMD EPYC).", "optB88-vdW single point on a slab in our DFT code, with a search for lower electronic states, 2 runs (64 to 80 atoms): 35 to 51 s each on 16 vCPUs (AMD EPYC).", "RPBE single point on a slab in our DFT code, with a search for lower electronic states, 2 runs (64 to 80 atoms): 31 to 38 s each on 16 vCPUs (AMD EPYC).", "searches for saddles and their ends with a learned potential, and not DFT (80 atoms): 10 s on one shared H100.", "rev-vdW-DF2 force constants of an adsorbate by finite differences in our DFT code, 3 runs (80 atoms): 341 to 479 s each on 16 vCPUs (AMD EPYC)."]}